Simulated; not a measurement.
{"formula": "KNaNpBr6", "space_group": "P-31c", "property": "orbital make-up of the electronic states", "method": {"name": "r²SCAN+U (U = 1 eV on Np), with Löwdin's projections of the states", "program": "dft", "known_error": "We haven't tested it with a U on an f shell, and without a U another choice of orbitals often changes a share by 10 to 60% of itself, and typically moves a centre by 0.1 eV, or by 0.3 for an early metal's d and 0.7 for a metal's p."}, "notes": ["The DFT code projects the states on free atoms' orbitals, made orthogonal by Löwdin's method, and our own script averages over energy, so counts and shares are approximate.", "A shell's centre is the mean energy of the middle 80% of its filled states, over all its element's atoms, and its marks are the means around their 10% and 90% points. Its count includes its share of the bonds, so a formally empty shell has one too.", "Energies are from the valence-band top, and states are counted down to −12 eV, or −17 for K 3p, Np 6d and Br 4p. A shell may have gaps between its marks, so its centre is a mean and needn't be a level. Weight in a distant band can pull a mark far out, and the centre too.", "The U lowers the filled states of the shell that it acts on and raises the empty ones, so these figures depend on its size.", "In reality the 5f states of Np are much changed by spin–orbit coupling and by correlation, which are left out, so their figures are only a rough guide.", "The shares of the highest filled and the lowest empty state are means over any states that are degenerate with them. Those within 0.3 eV can differ, since a flatter band nearby can outweigh that state.", "The rest of the states lies in shells that aren't named, such as most elements' outer s, or in no orbital, as between the atoms. Most metals' empty p shells aren't projected on, so their neighbours' counts and shares take in part of that weight.", "The d shell of Np is wide enough to take in part of the neighbours' states, so its weight in the filled states can be too high.", "These states are calculated without spin–orbit coupling, which would split Br 4p.", "The remaining notes are on the crystal's structure and ground state.", "The ground state's moments on neptunium are the spins alone, without the orbital moments that spin–orbit coupling brings. The real moments on neptunium, and their order, may be quite different, or they may vanish.", "With spin–orbit coupling a gap in r²SCAN+U is usually too narrow, so it needn't be nearer the real one than the gap without.", "r²SCAN+U can choose the wrong magnetic order, or give one to a crystal that really has none."], "caution": "The crystal's structure or ground state is in some doubt; see the notes after the results.", "structure": {"cell": {"a": 7.443, "c": 13.965}, "sites": [["K", "2b", 0, 0, 0], ["Na", "2c", "1/3", "2/3", 0.25], ["Np", "2d", "2/3", "1/3", 0.25], ["Br", "12i", 0.0192, 0.3723, 0.6351]], "relaxed_in": "r²SCAN+U (U = 1 eV on Np)", "starting_structure": "a calculated one from the Alexandria database"}, "values": {"filled_shells": {"K 3p": {"electrons_per_atom": 6.0, "centre_eV": -11.92, "lower_mark_eV": -12.0, "upper_mark_eV": -11.9}, "Np 6d": {"electrons_per_atom": 2.2, "centre_eV": null, "lower_mark_eV": null, "upper_mark_eV": -1.3}, "Np 5f": {"electrons_per_atom": 3.8, "centre_eV": -0.93, "lower_mark_eV": -1.5, "upper_mark_eV": -0.2}, "Br 4p": {"electrons_per_atom": 5.4, "centre_eV": -1.14, "lower_mark_eV": -2.2, "upper_mark_eV": -0.3}}, "shares_within_0.3_eV_of_the_valence_band_top_percent": {"Br 4p": 75, "Np 5f": 24, "the rest": 1}, "shares_within_0.3_eV_of_the_conduction_band_bottom_percent": {"Np 5f": 83, "Br 4p": 15, "the rest": 2}, "shares_of_the_highest_filled_state_percent": {"Br 4p": 74, "Np 5f": 25}, "shares_of_the_lowest_empty_state_percent": {"Np 5f": 86, "Br 4p": 11, "the rest": 2}, "other_spins_edge_below_the_valence_band_top_eV": 0.26, "other_spins_edge_above_the_conduction_band_bottom_eV": 0.81, "top_and_bottom_have_opposite_spins": false}, "ground_state": {"method": "r²SCAN+U", "program": "dft", "energy_above_hull_meV_per_atom": 2, "magnetic_order": "ferromagnetic", "kind_of_order_is_decided_in_this_method": false}, "notes_on_the_results": {"notes": ["Part of Np 6d lies far down, among the s bands, which pull its lower mark down to −13.4 eV, and can pull its centre too, which comes out at −3.44 eV, so neither is given as a value.", "The highest energy at which K 3p holds most of the states is −11.89 eV, and the next band begins 9.30 eV above that.", "The remaining notes are on the crystal's structure and ground state.", "The magnetic order is undecided, since the lowest states are too close to rank with confidence. The spins lie 7.4 Å or more apart and hardly couple, so they would be paramagnetic at all but the lowest temperatures.", "The gap depends on the order: in r²SCAN+U and on the same k-points, another state, with opposed spins and no net moment, has a gap that is 0.11 eV wider.", "The electrons with a U may settle in several states, and this is the lowest that a search found in this cell."]}, "run_times": {"this_property": ["r²SCAN+U single point with density of states (18 atoms, 48 k-points, 324-point k-mesh for the density of states, spin-polarised): 72 s on 16 vCPUs (Intel Xeon)."]}}